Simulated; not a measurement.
{"formula": "RbPb2MoF8", "space_group": "P2/m", "property": "band gap", "method": {"name": "HSE06, without phonons or spin–orbit coupling", "program": "dft", "known_error": "In our one test on a magnet of a 4d or 5d metal HSE06's gap was about 2 eV wider than the measured one, and in 44 magnetic insulators of 3d metals it missed by 0.7 eV on average."}, "notes": ["Whether the gap is direct is judged in the zone of the magnetic cell, which is twice as large as the crystal's primitive cell and folds its bands.", "Spin–orbit coupling, which is left out, may narrow this gap.", "In our tests on 186 insulators with lead, it took 0.3 eV off the gap in the median, and up to 1.4.", "Excitations within a partly filled d shell can absorb light far below this gap.", "An atomic sphere holds only a third to three quarters of a 4d or 5d ion's spin.", "The remaining notes are on the crystal's structure and ground state.", "The gap in r²SCAN+U may be too narrow, but a U on Mo or W can also open a gap in a crystal that is really a metal.", "r²SCAN+U can choose the wrong magnetic order, or give one to a crystal that really has none."], "values": {"band_gap_eV": 3.43, "gap_type": "indirect", "least_direct_gap_eV": 3.49, "band_gap_with_spin_orbit_eV": null, "sizes_of_the_largest_moments_within_atomic_spheres_μB": {"Mo": 1.76}}, "structure": {"cell": {"a": 4.435, "b": 7.988, "c": 5.745, "beta": 96.8}, "sites": [["Rb", "1a", 0, 0, 0], ["Pb", "2l", 0.5, 0.2536, 0.5], ["Mo", "1b", 0, 0.5, 0], ["F", "2m", 0.4617, 0, 0.7219], ["F", "2n", 0.4137, 0.5, 0.2099], ["F", "4o", 0.0538, 0.3067, 0.7603]], "relaxed_in": "r²SCAN+U (U = 2.7 eV on Mo)", "starting_structure": "a calculated one from the Alexandria database"}, "ground_state": {"method": "r²SCAN+U", "program": "dft", "energy_above_hull_meV_per_atom": 46, "band_gap_eV": 3.48, "band_gap_with_spin_orbit_eV": 3.13, "magnetic_order": "antiferromagnetic"}, "notes_on_the_results": {"notes": ["HSE06 with spin–orbit coupling isn't set up here for magnets. The change that the coupling makes in r²SCAN+U would leave a gap of 3.07 eV, but what it does to this partly filled shell there needn't hold in HSE06."]}, "run_times": {"this_property": ["HSE06 single point with band energies (24 atoms, 20 k-points, bands at 3 k-points, spin-polarised): 49 s on 16 vCPUs (Intel Xeon).", "PBEsol+U single point (24 atoms, 6 k-points, spin-polarised): 15 s on 4 vCPUs (Intel Xeon).", "HSE06 single point (24 atoms, 20 k-points, spin-polarised): 47 s on 16 vCPUs (Intel Xeon).", "Together these used 27 vCPU-minutes."]}}